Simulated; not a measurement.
{"formula": "Ca4RuN4", "space_group": "P-1", "property": "elastic stiffness", "method": {"name": "r²SCAN, from the stresses under strains of about 1% with the atoms relaxed, at 0 K", "program": "dft", "known_error": "In our tests of r²SCAN on semiconductors and insulators without moments, the bulk modulus was typically 6% from the measured one (167 crystals), and the shear modulus 4%, mostly too high (57). The strained cells have tetrahedra with Blöchl's correction."}, "notes": ["The constants are the independent ones, in Voigt's notation, with x along a and y in the plane of a and b.", "The first three moduli are a polycrystal's, as Hill's means of Reuss's and Voigt's bounds, and they give the sound speeds and the Debye temperature. The hydrostatic bulk modulus is a single crystal's, in the limit of zero pressure. The minimum conductivity is Cahill's estimate of what vibrations alone would carry in the same solid fully disordered, at high temperature, and isn't the crystal's.", "An elastically stable crystal can still have unstable vibrations."], "caution": "The crystal's structure or ground state is in some doubt; see the notes after the results.", "values": {"bulk_modulus_GPa": 98.8, "shear_modulus_GPa": 50.7, "young_modulus_GPa": 130, "poisson_ratio": 0.28, "elastically_stable": true, "elastic_constants_GPa": {"C11": 159, "C12": 60.8, "C13": 57.2, "C22": 213, "C23": 65.8, "C33": 163, "C44": 52.7, "C55": 39.4, "C66": 54.0, "C14": -5.4, "C15": -10.5, "C16": -2.6, "C24": -7.8, "C25": -1.7, "C26": -1.6, "C34": 6.6, "C35": 0.1, "C36": -10.3, "C45": -8.2, "C46": -0.8, "C56": 5.2}, "density_g_per_cm3": 3.86, "hydrostatic_bulk_modulus_GPa": 97.3, "bulk_modulus_bounds_GPa": [97.3, 100], "shear_modulus_bounds_GPa": [48.8, 52.6], "universal_anisotropy_index": 0.42, "bulk_over_shear_modulus": 1.95, "young_moduli_along_x_y_z_GPa": [127, 175, 128], "linear_compressibilities_along_x_y_z_per_TPa": [4.15, 2.39, 3.74], "longitudinal_sound_speed_km_per_s": 6.57, "transverse_sound_speed_km_per_s": 3.63, "mean_sound_speed_km_per_s": 4.04, "debye_temperature_K": 486, "minimum_lattice_thermal_conductivity_W_per_m_K": 1.3}, "structure": {"cell": {"a": 6.022, "b": 6.035, "c": 8.573, "alpha": 87.48, "beta": 70.16, "gamma": 69.34}, "sites": [["Ca", "2i", 0.0612, 0.2338, 0.4317], ["Ca", "2i", 0.1908, 0.2265, 0.0192], ["Ca", "2i", 0.2689, 0.7166, 0.1533], ["Ca", "2i", 0.4289, 0.2926, 0.6209], ["Ru", "2i", 0.382, 0.8003, 0.7564], ["N", "2i", 0.1708, -0.0002, 0.6614], ["N", "2i", 0.2695, 0.554, 0.8907], ["N", "2i", 0.3008, 0.4828, 0.3829], ["N", "2i", 0.4206, 0.0232, 0.2018]], "relaxed_in": "r²SCAN", "starting_structure": "a calculated one from the Materials Project"}, "ground_state": {"method": "r²SCAN", "program": "dft", "energy_above_hull_meV_per_atom": 95, "magnetic_order": "none"}, "notes_on_the_results": {"notes": ["The remaining notes are on the crystal's structure and ground state.", "In r²SCAN, a gap as narrow as this crystal's is often half the real one, or less."]}, "run_times": {"this_property": ["r²SCAN relaxation in a fixed cell for the elastic constants, 12 runs (18 atoms, 700 k-points): from 52 s to 2.1 min (both of those: 8 steps) on 16 vCPUs (AMD EPYC), summing to 16 min."]}}